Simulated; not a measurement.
{"material": "Hf₃Si₂ on CdS(000-1)", "family": "semiconductors under one contact", "design": {"semiconductor": "CdS", "face": "(000-1)", "contact": "Hf3Si2"}, "name": "Hf₃Si₂ on CdS(000-1)", "semiconductor": "CdS", "semiconductor_face": "(000-1)", "contact": "Hf3Si2", "contact_structure": "U₃Si₂ type", "contact_space_group": "P4/mbm", "spin": "none, so any magnetic order is left out", "terminating_element": null, "segregated_element": null, "method": "Periodic cells of alternating semiconductor and contact, each with two interfaces and its own orientation of the contact, which takes the strain. The learned potential PET-MAD chose each cell's endings and arrangement. Our DFT code then relaxed all but the semiconductor's middle in r²SCAN (PAW, 480 eV). A barrier joins r²SCAN's Fermi level to the bulk's HSE06 band edges through the electrostatic potential in that middle, with spin–orbit coupling in the valence edge. It is the named face's, and the interface energy is the mean of that face's and the opposite one's. The interface energy is against the bulk semiconductor and the strained contact, whose strain energy is the learned potential's, at the chemical potentials given, which are in the middle of any range that is left free, and against the pure element for any added atoms. That with no reservoir has each cell at the potentials that favour it least, of those that the two crystals allow. A relaxation has settled once its forces are under 0.12 eV/Å and the next step promises under 0.03 eV, or once they are under 0.35 eV/Å and two steps have gained under 0.03 eV.", "check_against_measurements": {"summary": "The calculated electron barriers were compared with 84 published values, for cleanly laid metals and a few silicides on 16 semiconductors, and their difference between two semiconductors under one contact was 0.42 eV off (root mean square), or 0.38 eV without two partly finished cases. Diamond, SiC, GaN and ZnO were then set aside, as their barriers had been 0.6 to 1.2 eV off in separate checks of changing the contact, and on the other eleven it was 0.30 eV off, against 0.58 eV for predicting none, with barriers that were 0.16 eV too low on average, and nearly 0.4 eV on ZnS, ZnTe and CdTe. The difference between two contacts on one III–V crystal was worse than predicting none, and so was that between two nitrides or other such compounds on Si or Ge. On Ge, counting a later comparison, six of the seven contacts that were calculated under 0.35 eV measure 0.49 to 0.60. The ordered alloys, InAs, GaSb, AlSb, AlP, BP, BAs, BeTe, CdSe, the polar faces of CdS, compound contacts on any of these but Si and Ge, hole barriers, interface energies and the effect of changing the face are unchecked.", "properties": {"electron barrier": {"bar": "missed, with an error in a change of 0.42 eV, against a bar of 0.40 and 1.50 for predicting no change, once two partly finished cases are counted", "least_change_taken_as_resolved": "0.45 eV"}}, "failed": {"a barrier's change between two contacts on one III–V crystal": "an error in a change of 0.22 eV, against a bar of 0.40 and 0.17 for predicting no change", "a barrier's change between two nitrides or other such compounds on Si or Ge": "an error in a change of 0.36 eV, against a bar of 0.40 and 0.26 for predicting no change"}}, "notes": ["on this polar face the barrier is rough, as the potential's slope in the semiconductor's middle is followed in a straight line to the face", "every interface is clean and at 0 K; the search lets the outer 3 to 4 Å of each crystal mix, which for a reactive metal can take up most or all of the contact, as that may be only 11 Å thick", "the search is short and can miss the lowest arrangement, and the barriers have no image lowering or band bending", "the k-mesh is shifted to leave out the zone's centre, so states at a band's very edge aren't sampled; a negative barrier means that the Fermi level lies in the band, and its size is rough", "VASP supplied the band edges' small steps from the k-mesh to the true extrema, and the spin–orbit shift", "the search could add or remove outer atoms, so the element that meets the contact needn't be the one that usually ends this face"], "caution": "Some of these results are doubtful; see the notes after them.", "electron_barrier_eV": 0.46, "hole_barrier_eV": 1.71, "hse06_band_gap_eV": 2.16, "interface_energy_J_per_m2": -0.26, "interface_energy_with_no_reservoir_J_per_m2": 0.77, "values_are": "means over the cells", "cells_without_a_result": 0, "barrier_standard_error_eV": 0.35, "barrier_standard_error_is": "from these cells' scatter", "chemical_potentials_against_the_elements_eV": {"Cd": -0.81, "S": -0.81, "Hf": -0.7, "Si": -1.05}, "cells": [{"contact_face": "(110)", "contact_strains_percent": [5.3, -1.3], "area_angstrom2": 75.3, "formula": "Cd35Hf33S43Si16", "electron_barrier_eV": -0.04, "hole_barrier_eV": 2.21, "interface_energy_J_per_m2": -0.41, "rough_electron_barrier_at_the_opposite_face_eV": -0.33, "k_mesh": [4, 4, 1], "largest_force_eV_per_angstrom": 0.047, "relaxation_settled": true, "thickest_mixed_layer_angstrom": 0.7, "contact_atoms": 49, "contact_atoms_over_3.6_angstrom_from_the_semiconductors": 31, "structure_from_the_learned_potential": {"lattice_angstrom": [[6.256, 3.612, 0.0], [-8.341, 7.223, 0.0], [-4.874, 2.679, 37.814]], "species": ["Si", "Hf", "Si", "Si", "Hf", "Hf", "Si", "Hf", "Si", "Si", "Hf", "Hf", "Hf", "Hf", "Hf", "Hf", "Hf", "Hf", "S", "S", "Hf", "S", "S", "S", "S", "Cd", "Cd", "S", "Cd", "Cd", "Cd", "S", "S", "S", "S", "Cd", "Cd", "Cd", "Cd", "Cd", "S", "S", "S", "S", "S", "Cd", "Cd", "Cd", "Cd", "Cd", "S", "S", "S", "S", "S", "Cd", "Cd", "Cd", "Cd", "Cd", "S", "S", "S", "S", "S", "Cd", "Cd", "Cd", "Cd", "Cd", "S", "S", "S", "S", "S", "Cd", "Cd", "Cd", "Cd", "Cd", "S", "S", "S", "S", "S", "Cd", "Cd", "Cd", "Cd", "Cd", "S", "S", "S", "S", "S", "S", "S", "Hf", "Hf", "Hf", "Hf", "Hf", "Hf", "Hf", "Hf", "Si", "Si", "Si", "Si", "Si", "Si", "Hf", "Hf", "Hf", "Hf", "Si", "Si", "Hf", "Hf", "Hf", "Hf", "Hf", "Hf", "Hf", "Hf", "Si", "Si"], "cartesian_positions_angstrom": [[-5.377, 5.823, -15.73], [-1.698, 10.363, -15.683], [2.196, 7.109, -15.708], [-2.192, 7.655, -15.679], [-4.814, 8.565, -15.646], [-1.386, 2.666, -15.624], [-0.83, 5.378, -15.626], [1.747, 4.382, -15.602], [1.047, 1.913, -14.44], [4.284, 3.816, -14.425], [-3.178, 5.563, -14.242], [0.027, 7.464, -13.943], [2.891, 6.022, -13.276], [-5.992, 6.92, -13.226], [-2.832, 8.745, -13.163], [-0.263, 4.406, -12.998], [2.685, 2.825, -12.651], [-0.536, 1.263, -12.438], [-1.907, 6.431, -12.205], [1.003, 6.518, -11.66], [-3.947, 5.098, -11.467], [-4.603, 8.037, -11.382], [-1.521, 10.09, -11.398], [-2.008, 3.26, -11.363], [0.902, 3.002, -11.031], [-0.062, 7.169, -9.193], [-2.041, 10.82, -8.976], [-4.158, 4.946, -8.75], [-4.168, 7.528, -8.859], [-1.974, 3.519, -8.766], [2.006, 3.618, -8.793], [4.17, 4.716, -8.1], [-1.975, 8.409, -8.092], [-0.041, 4.923, -8.035], [2.024, 1.212, -7.997], [-6.256, 8.427, -5.5], [-4.17, 4.816, -5.5], [-2.085, 8.427, -5.5], [4.17, 4.816, -5.5], [0.0, 4.816, -5.5], [-4.17, 7.223, -4.666], [-2.085, 3.612, -4.666], [0.0, 7.223, -4.666], [0.0, 0.0, -4.666], [2.085, 3.612, -4.666], [-4.17, 7.223, -2.112], [-2.085, 3.612, -2.112], [0.0, 7.223, -2.112], [0.0, 0.0, -2.112], [2.085, 3.612, -2.112], [-6.256, 8.427, -1.277], [-4.17, 4.816, -1.277], [-2.085, 8.427, -1.277], [4.17, 4.816, -1.277], [0.0, 4.816, -1.277], [-6.256, 8.427, 1.277], [-4.17, 4.816, 1.277], [-2.085, 8.427, 1.277], [4.17, 4.816, 1.277], [0.0, 4.816, 1.277], [-4.17, 7.223, 2.112], [-2.085, 3.612, 2.112], [0.0, 7.223, 2.112], [0.0, 0.0, 2.112], [2.085, 3.612, 2.112], [-4.17, 7.223, 4.666], [-2.085, 3.612, 4.666], [0.0, 7.223, 4.666], [0.0, 0.0, 4.666], [2.085, 3.612, 4.666], [-6.256, 8.427, 5.5], [-4.17, 4.816, 5.5], [-2.085, 8.427, 5.5], [4.17, 4.816, 5.5], [0.0, 4.816, 5.5], [4.01, 4.764, 8.03], [-4.192, 4.776, 8.013], [2.139, 1.312, 8.035], [0.059, 4.77, 8.045], [-2.048, 8.353, 8.044], [-8.353, 7.238, 8.604], [-2.053, 3.565, 8.83], [-4.165, 7.216, 8.852], [-0.009, 7.166, 9.003], [2.038, 3.606, 9.18], [-0.034, 0.898, 10.862], [-2.644, 3.907, 11.256], [-4.037, 6.445, 11.25], [0.827, 7.552, 11.355], [1.253, 3.324, 11.767], [4.09, 4.972, 12.515], [-5.706, 8.113, 12.61], [-2.587, 9.758, 12.619], [-1.453, 4.265, 13.554], [1.473, 6.072, 13.567], [-2.924, 6.794, 13.628], [0.161, 8.656, 13.645], [0.275, 1.138, 13.781], [3.529, 2.892, 13.94], [-2.558, 2.387, 14.781], [-2.001, 8.762, 14.815], [0.65, 4.151, 14.811], [-5.113, 6.973, 14.816], [-2.234, 5.52, 15.648], [0.877, 7.359, 15.662], [1.899, 1.946, 15.963], [5.069, 3.795, 15.984], [-1.36, 7.608, 17.228], [-4.471, 5.824, 17.232], [-3.154, 3.497, 17.231], [-0.014, 5.299, 17.238], [-3.99, 8.586, 17.249], [2.61, 4.368, 17.248], [-7.11, 6.761, 17.266], [-0.528, 2.572, 17.256], [5.046, 3.764, 18.466], [1.913, 1.953, 18.454], [0.874, 7.375, 18.922], [-2.249, 5.56, 18.928], [-5.108, 6.928, 19.715], [-2.002, 8.711, 19.686], [-2.514, 2.407, 19.681], [0.613, 4.203, 19.696], [3.468, 2.85, 20.451], [0.37, 1.036, 20.461], [-3.825, 4.666, 20.931], [-0.68, 6.483, 20.934]]}, "structure_relaxed_in_r2scan": {"lattice_angstrom": [[6.256, 3.612, 0.0], [-8.341, 7.223, 0.0], [-4.819, 2.664, 37.852]], "species": ["Si", "Hf", "Si", "Si", "Hf", "Hf", "Si", "Hf", "Si", "Si", "Hf", "Hf", "Hf", "Hf", "Hf", "Hf", "Hf", "Hf", "S", "S", "Hf", "S", "S", "S", "S", "Cd", "Cd", "S", "Cd", "Cd", "Cd", "S", "S", "S", "S", "Cd", "Cd", "Cd", "Cd", "Cd", "S", "S", "S", "S", "S", "Cd", "Cd", "Cd", "Cd", "Cd", "S", "S", "S", "S", "S", "Cd", "Cd", "Cd", "Cd", "Cd", "S", "S", "S", "S", "S", "Cd", "Cd", "Cd", "Cd", "Cd", "S", "S", "S", "S", "S", "Cd", "Cd", "Cd", "Cd", "Cd", "S", "S", "S", "S", "S", "Cd", "Cd", "Cd", "Cd", "Cd", "S", "S", "S", "S", "S", "S", "S", "Hf", "Hf", "Hf", "Hf", "Hf", "Hf", "Hf", "Hf", "Si", "Si", "Si", "Si", "Si", "Si", "Hf", "Hf", "Hf", "Hf", "Si", "Si", "Hf", "Hf", "Hf", "Hf", "Hf", "Hf", "Hf", "Hf", "Si", "Si"], "cartesian_positions_angstrom": [[-5.436, 5.849, -15.742], [-1.755, 10.382, -15.682], [2.15, 7.124, -15.709], [-2.26, 7.667, -15.699], [-4.885, 8.589, -15.624], [-1.452, 2.708, -15.622], [-0.887, 5.405, -15.65], [1.692, 4.401, -15.591], [0.974, 1.949, -14.422], [4.226, 3.852, -14.416], [-3.25, 5.573, -14.245], [-0.028, 7.47, -13.944], [2.83, 6.081, -13.237], [-6.061, 6.938, -13.243], [-2.886, 8.742, -13.175], [-0.294, 4.388, -13.036], [2.645, 2.814, -12.635], [-0.594, 1.268, -12.387], [-1.919, 6.475, -12.254], [0.964, 6.617, -11.596], [-4.023, 5.214, -11.555], [-4.647, 7.992, -11.348], [-1.578, 10.071, -11.4], [-2.022, 3.292, -11.344], [0.883, 3.057, -11.008], [0.076, 7.17, -9.084], [-1.985, 10.765, -8.95], [-4.104, 4.858, -8.233], [-4.135, 7.379, -8.862], [-1.959, 3.528, -8.785], [2.104, 3.595, -8.832], [4.237, 4.703, -8.07], [-1.954, 8.356, -8.069], [0.033, 4.867, -8.014], [2.081, 1.188, -7.986], [-6.256, 8.427, -5.5], [-4.17, 4.816, -5.5], [-2.085, 8.427, -5.5], [4.17, 4.816, -5.5], [0.0, 4.816, -5.5], [-4.17, 7.223, -4.666], [-2.085, 3.612, -4.666], [0.0, 7.223, -4.666], [0.0, 0.0, -4.666], [2.085, 3.612, -4.666], [-4.17, 7.223, -2.112], [-2.085, 3.612, -2.112], [0.0, 7.223, -2.112], [0.0, 0.0, -2.112], [2.085, 3.612, -2.112], [-6.256, 8.427, -1.277], [-4.17, 4.816, -1.277], [-2.085, 8.427, -1.277], [4.17, 4.816, -1.277], [0.0, 4.816, -1.277], [-6.256, 8.427, 1.277], [-4.17, 4.816, 1.277], [-2.085, 8.427, 1.277], [4.17, 4.816, 1.277], [0.0, 4.816, 1.277], [-4.17, 7.223, 2.112], [-2.085, 3.612, 2.112], [0.0, 7.223, 2.112], [0.0, 0.0, 2.112], [2.085, 3.612, 2.112], [-4.17, 7.223, 4.666], [-2.085, 3.612, 4.666], [0.0, 7.223, 4.666], [0.0, 0.0, 4.666], [2.085, 3.612, 4.666], [-6.256, 8.427, 5.5], [-4.17, 4.816, 5.5], [-2.085, 8.427, 5.5], [4.17, 4.816, 5.5], [0.0, 4.816, 5.5], [4.042, 4.782, 8.042], [-4.19, 4.789, 8.03], [2.124, 1.316, 8.056], [0.068, 4.758, 8.064], [-2.064, 8.342, 8.068], [-8.351, 7.218, 8.59], [-2.06, 3.587, 8.829], [-4.179, 7.212, 8.868], [-0.001, 7.168, 8.985], [2.068, 3.626, 9.148], [-0.007, 0.982, 10.844], [-2.675, 3.832, 11.314], [-4.046, 6.432, 11.313], [0.769, 7.557, 11.404], [1.271, 3.332, 11.794], [4.044, 4.966, 12.519], [-5.7, 8.113, 12.624], [-2.603, 9.758, 12.626], [-1.447, 4.262, 13.577], [1.441, 6.085, 13.6], [-2.909, 6.788, 13.654], [0.14, 8.653, 13.682], [0.274, 1.151, 13.747], [3.517, 2.891, 13.941], [-2.561, 2.39, 14.806], [-2.019, 8.776, 14.841], [0.639, 4.165, 14.867], [-5.104, 6.959, 14.839], [-2.239, 5.519, 15.668], [0.871, 7.365, 15.678], [1.881, 1.94, 15.984], [5.07, 3.818, 15.997], [-1.359, 7.608, 17.246], [-4.476, 5.83, 17.254], [-3.157, 3.498, 17.262], [-0.018, 5.312, 17.264], [-3.988, 8.569, 17.257], [2.602, 4.377, 17.249], [-7.103, 6.755, 17.279], [-0.538, 2.591, 17.272], [5.041, 3.762, 18.49], [1.914, 1.954, 18.487], [0.866, 7.376, 18.944], [-2.251, 5.563, 18.937], [-5.106, 6.929, 19.744], [-2.001, 8.719, 19.715], [-2.527, 2.404, 19.711], [0.617, 4.209, 19.729], [3.471, 2.852, 20.487], [0.364, 1.03, 20.495], [-3.826, 4.675, 20.961], [-0.687, 6.475, 20.968]]}}, {"contact_face": "(101)", "contact_strains_percent": [5.6, 3.2], "area_angstrom2": 60.2, "formula": "Cd27Hf26S34Si16", "electron_barrier_eV": 1.12, "hole_barrier_eV": 1.04, "interface_energy_J_per_m2": -0.38, "rough_electron_barrier_at_the_opposite_face_eV": -0.21, "k_mesh": [4, 4, 1], "largest_force_eV_per_angstrom": 0.025, "relaxation_settled": true, "thickest_mixed_layer_angstrom": 0.7, "contact_atoms": 42, "contact_atoms_over_3.6_angstrom_from_the_semiconductors": 23, "structure_from_the_learned_potential": {"lattice_angstrom": [[6.256, 3.612, 0.0], [-4.17, 7.223, 0.0], [-1.145, 3.684, 38.735]], "species": ["Si", "Hf", "Si", "Hf", "Si", "Hf", "Hf", "Si", "Hf", "S", "Hf", "S", "S", "S", "S", "Cd", "Cd", "Cd", "Cd", "S", "S", "S", "S", "Cd", "Cd", "Cd", "Cd", "S", "S", "S", "S", "Cd", "Cd", "Cd", "Cd", "S", "S", "S", "S", "Cd", "Cd", "Cd", "Cd", "S", "S", "S", "S", "Cd", "Cd", "Cd", "Cd", "S", "S", "S", "S", "Cd", "Cd", "Cd", "Cd", "S", "S", "S", "S", "Cd", "Cd", "Cd", "S", "S", "S", "Hf", "S", "Hf", "S", "Si", "Hf", "Hf", "Si", "Hf", "Si", "Hf", "Si", "Hf", "Hf", "Si", "Hf", "Si", "Hf", "Hf", "Si", "Hf", "Si", "Hf", "Hf", "Si", "Hf", "Si", "Hf", "Hf", "Si", "Hf", "Si", "Hf", "Hf"], "cartesian_positions_angstrom": [[2.256, 1.695, -15.022], [0.923, 9.475, -14.756], [-2.602, 6.569, -14.353], [2.567, 4.389, -14.051], [1.312, 6.965, -13.559], [-0.111, 1.601, -13.445], [-0.486, 4.863, -13.179], [3.854, 6.499, -12.735], [-1.198, 8.11, -12.528], [4.495, 2.896, -12.331], [2.718, 9.092, -12.102], [1.337, 3.522, -11.997], [0.714, 0.663, -11.214], [-1.085, 6.0, -11.079], [2.76, 6.909, -10.854], [2.043, 3.632, -9.275], [4.154, 7.236, -8.723], [0.04, 0.132, -8.687], [-0.011, 7.13, -8.766], [2.175, 1.323, -8.08], [4.079, 4.76, -8.118], [0.057, 4.71, -8.064], [2.011, 8.516, -8.043], [2.085, 8.427, -5.5], [-2.085, 8.427, -5.5], [4.17, 4.816, -5.5], [0.0, 4.816, -5.5], [-2.085, 3.612, -4.666], [0.0, 7.223, -4.666], [0.0, 0.0, -4.666], [2.085, 3.612, -4.666], [-2.085, 3.612, -2.112], [0.0, 7.223, -2.112], [0.0, 0.0, -2.112], [2.085, 3.612, -2.112], [2.085, 8.427, -1.277], [-2.085, 8.427, -1.277], [4.17, 4.816, -1.277], [0.0, 4.816, -1.277], [2.085, 8.427, 1.277], [-2.085, 8.427, 1.277], [4.17, 4.816, 1.277], [0.0, 4.816, 1.277], [-2.085, 3.612, 2.112], [0.0, 7.223, 2.112], [0.0, 0.0, 2.112], [2.085, 3.612, 2.112], [-2.085, 3.612, 4.666], [0.0, 7.223, 4.666], [0.0, 0.0, 4.666], [2.085, 3.612, 4.666], [2.085, 8.427, 5.5], [-2.085, 8.427, 5.5], [4.17, 4.816, 5.5], [0.0, 4.816, 5.5], [-2.065, 8.39, 8.008], [4.196, 4.953, 8.053], [2.151, 8.322, 8.078], [-0.104, 4.795, 8.099], [2.111, 3.622, 8.724], [2.059, 10.798, 8.856], [4.166, 7.224, 9.017], [-0.01, 7.238, 9.006], [2.029, 3.022, 11.144], [0.715, 0.541, 11.15], [-0.611, 7.41, 11.492], [-0.173, 4.552, 11.869], [2.779, 7.552, 12.452], [3.657, 4.644, 12.661], [1.39, 5.618, 13.504], [6.303, 3.583, 13.627], [-1.365, 3.181, 13.803], [1.361, 2.927, 14.114], [-0.284, 7.862, 14.148], [2.368, 8.599, 14.617], [3.963, 3.444, 14.918], [-1.11, 5.67, 14.976], [1.452, 0.767, 15.583], [2.83, 6.067, 15.802], [0.849, 4.079, 16.282], [-1.068, 1.915, 16.441], [0.454, 7.249, 16.732], [-2.161, 4.554, 17.208], [2.958, 2.352, 17.332], [1.522, 10.179, 17.7], [-1.993, 7.223, 18.129], [3.116, 4.995, 18.282], [0.455, 2.26, 18.728], [1.966, 7.616, 18.959], [0.028, 5.531, 19.308], [-1.92, 3.459, 19.71], [-0.417, 8.8, 19.87], [-3.02, 6.075, 20.38], [2.021, 3.852, 20.486], [4.798, 4.493, 20.887], [1.304, 1.517, 21.255], [2.19, 6.509, 21.472], [-0.4, 3.821, 21.914], [1.084, 9.118, 22.13], [-0.869, 7.092, 22.583], [-2.746, 4.987, 22.933], [2.843, 3.117, 22.98], [0.215, 0.409, 23.495]]}, "structure_relaxed_in_r2scan": {"lattice_angstrom": [[6.256, 3.612, 0.0], [-4.17, 7.223, 0.0], [-1.116, 3.654, 38.708]], "species": ["Si", "Hf", "Si", "Hf", "Si", "Hf", "Hf", "Si", "Hf", "S", "Hf", "S", "S", "S", "S", "Cd", "Cd", "Cd", "Cd", "S", "S", "S", "S", "Cd", "Cd", "Cd", "Cd", "S", "S", "S", "S", "Cd", "Cd", "Cd", "Cd", "S", "S", "S", "S", "Cd", "Cd", "Cd", "Cd", "S", "S", "S", "S", "Cd", "Cd", "Cd", "Cd", "S", "S", "S", "S", "Cd", "Cd", "Cd", "Cd", "S", "S", "S", "S", "Cd", "Cd", "Cd", "S", "S", "S", "Hf", "S", "Hf", "S", "Si", "Hf", "Hf", "Si", "Hf", "Si", "Hf", "Si", "Hf", "Hf", "Si", "Hf", "Si", "Hf", "Hf", "Si", "Hf", "Si", "Hf", "Hf", "Si", "Hf", "Si", "Hf", "Hf", "Si", "Hf", "Si", "Hf", "Hf"], "cartesian_positions_angstrom": [[2.256, 1.677, -15.025], [0.921, 9.467, -14.793], [-2.603, 6.518, -14.355], [2.529, 4.32, -14.016], [1.311, 6.974, -13.532], [-0.071, 1.665, -13.469], [-0.533, 4.831, -13.199], [3.795, 6.459, -12.701], [-1.119, 7.991, -12.548], [4.446, 2.882, -12.37], [2.67, 9.096, -12.088], [1.282, 3.594, -11.955], [0.732, 0.702, -11.246], [-1.186, 5.909, -11.055], [2.724, 6.874, -10.81], [2.059, 3.642, -9.304], [4.156, 7.249, -8.734], [0.055, 0.142, -8.74], [-0.01, 7.113, -8.799], [2.189, 1.324, -8.071], [4.094, 4.763, -8.106], [0.066, 4.702, -8.047], [2.003, 8.528, -8.034], [2.085, 8.427, -5.5], [-2.085, 8.427, -5.5], [4.17, 4.816, -5.5], [0.0, 4.816, -5.5], [-2.085, 3.612, -4.666], [0.0, 7.223, -4.666], [0.0, 0.0, -4.666], [2.085, 3.612, -4.666], [-2.085, 3.612, -2.112], [0.0, 7.223, -2.112], [0.0, 0.0, -2.112], [2.085, 3.612, -2.112], [2.085, 8.427, -1.277], [-2.085, 8.427, -1.277], [4.17, 4.816, -1.277], [0.0, 4.816, -1.277], [2.085, 8.427, 1.277], [-2.085, 8.427, 1.277], [4.17, 4.816, 1.277], [0.0, 4.816, 1.277], [-2.085, 3.612, 2.112], [0.0, 7.223, 2.112], [0.0, 0.0, 2.112], [2.085, 3.612, 2.112], [-2.085, 3.612, 4.666], [0.0, 7.223, 4.666], [0.0, 0.0, 4.666], [2.085, 3.612, 4.666], [2.085, 8.427, 5.5], [-2.085, 8.427, 5.5], [4.17, 4.816, 5.5], [0.0, 4.816, 5.5], [-2.068, 8.386, 8.01], [4.196, 4.958, 8.056], [2.144, 8.327, 8.091], [-0.111, 4.798, 8.105], [2.107, 3.625, 8.688], [2.052, 10.804, 8.863], [4.159, 7.227, 9.028], [-0.017, 7.235, 9.008], [2.011, 3.101, 11.142], [0.71, 0.603, 11.164], [-0.589, 7.42, 11.504], [-0.143, 4.541, 11.869], [2.804, 7.564, 12.51], [3.657, 4.656, 12.661], [1.389, 5.645, 13.51], [6.283, 3.643, 13.643], [-1.345, 3.199, 13.849], [1.37, 2.981, 14.184], [-0.289, 7.866, 14.137], [2.381, 8.648, 14.643], [3.962, 3.491, 14.943], [-1.106, 5.682, 14.998], [1.404, 0.783, 15.612], [2.82, 6.09, 15.833], [0.842, 4.111, 16.347], [-1.064, 1.916, 16.494], [0.443, 7.261, 16.736], [-2.152, 4.562, 17.225], [2.964, 2.358, 17.355], [1.52, 10.179, 17.725], [-1.996, 7.229, 18.139], [3.123, 4.996, 18.29], [0.47, 2.259, 18.749], [1.954, 7.609, 18.967], [0.043, 5.513, 19.313], [-1.906, 3.446, 19.718], [-0.414, 8.79, 19.874], [-3.012, 6.054, 20.379], [2.038, 3.844, 20.499], [4.803, 4.48, 20.906], [1.317, 1.487, 21.257], [2.21, 6.487, 21.469], [-0.38, 3.803, 21.928], [1.107, 9.065, 22.129], [-0.846, 7.055, 22.582], [-2.732, 4.931, 22.923], [2.887, 3.065, 22.983], [0.229, 0.354, 23.476]]}}, {"contact_face": "(100)", "contact_strains_percent": [4.2, -1.3], "area_angstrom2": 105.4, "formula": "Cd48Hf63S57Si39", "electron_barrier_eV": 0.3, "hole_barrier_eV": 1.87, "interface_energy_J_per_m2": 0.02, "rough_electron_barrier_at_the_opposite_face_eV": -0.12, "k_mesh": [4, 2, 1], "largest_force_eV_per_angstrom": 0.114, "relaxation_settled": true, "thickest_mixed_layer_angstrom": 0.0, "contact_atoms": 102, "contact_atoms_over_3.6_angstrom_from_the_semiconductors": 75, "structure_from_the_learned_potential": {"lattice_angstrom": [[6.256, 3.612, 0.0], [-10.426, 10.835, 0.0], [5.346, -4.737, 43.587]], "species": ["Hf", "Hf", "Hf", "Hf", "Si", "Si", "Si", "Si", "Hf", "Hf", "Hf", "Hf", "Si", "Si", "Si", "Hf", "Hf", "Hf", "Hf", "S", "S", "S", "S", "S", "S", "S", "S", "Cd", "Cd", "Cd", "Cd", "Cd", "Cd", "Cd", "S", "S", "S", "S", "S", "S", "S", "Cd", "Cd", "Cd", "Cd", "Cd", "Cd", "Cd", "S", "S", "S", "S", "S", "S", "S", "Cd", "Cd", "Cd", "Cd", "Cd", "Cd", "Cd", "S", "S", "S", "S", "S", "S", "S", "Cd", "Cd", "Cd", "Cd", "Cd", "Cd", "Cd", "S", "S", "S", "S", "S", "S", "S", "Cd", "Cd", "Cd", "Cd", "Cd", "Cd", "Cd", "S", "S", "S", "S", "S", "S", "S", "Cd", "Cd", "Cd", "Cd", "Cd", "Cd", "Cd", "S", "S", "S", "S", "S", "S", "S", "Cd", "Cd", "Cd", "Cd", "Cd", "S", "S", "S", "Cd", "Hf", "S", "S", "S", "S", "Hf", "Hf", "Hf", "Hf", "Hf", "Hf", "Si", "Si", "Si", "Si", "Hf", "Hf", "Hf", "Hf", "Si", "Si", "Si", "Si", "Hf", "Hf", "Hf", "Hf", "Hf", "Hf", "Hf", "Hf", "Si", "Si", "Si", "Si", "Hf", "Hf", "Hf", "Hf", "Si", "Si", "Si", "Si", "Hf", "Hf", "Hf", "Hf", "Hf", "Hf", "Hf", "Hf", "Si", "Si", "Si", "Si", "Hf", "Hf", "Hf", "Hf", "Si", "Si", "Si", "Si", "Hf", "Hf", "Hf", "Hf", "Hf", "Hf", "Hf", "Hf", "Si", "Si", "Si", "Si", "Hf", "Hf", "Hf", "Hf", "Si", "Si", "Si", "Si", "Hf", "Hf", "Hf", "Hf"], "cartesian_positions_angstrom": [[-1.948, 9.184, -14.93], [1.664, 2.832, -14.903], [4.874, 4.692, -14.892], [-5.061, 7.383, -14.915], [-7.692, 8.319, -14.495], [-0.935, 3.798, -14.49], [-4.569, 10.141, -14.472], [2.194, 5.618, -14.457], [0.892, 7.907, -13.514], [-2.257, 6.124, -13.503], [-5.886, 12.453, -13.468], [-8.981, 10.618, -13.474], [3.147, 3.936, -12.972], [-0.487, 10.234, -13.0], [-3.59, 8.463, -12.96], [-6.203, 9.34, -12.502], [-3.075, 11.183, -12.491], [0.497, 4.737, -12.464], [-2.468, 3.02, -12.441], [-3.715, 5.023, -11.722], [-4.22, 13.288, -11.641], [-0.532, 6.858, -11.653], [-7.323, 11.387, -11.606], [-7.194, 7.458, -11.031], [2.616, 4.794, -11.006], [-0.474, 2.923, -10.974], [-4.098, 9.274, -10.974], [-4.215, 14.408, -9.156], [0.069, 7.232, -9.082], [-6.362, 10.88, -9.052], [-1.984, 3.585, -8.886], [2.087, 3.616, -8.615], [-2.118, 10.832, -8.562], [-4.16, 7.291, -8.745], [-4.124, 4.819, -8.165], [1.982, 1.168, -8.121], [-4.264, 12.024, -8.122], [-1.987, 8.388, -8.074], [4.262, 4.784, -8.03], [-6.253, 8.524, -8.034], [0.019, 4.92, -8.029], [-8.341, 12.039, -5.5], [-6.256, 8.427, -5.5], [-4.17, 12.039, -5.5], [-4.17, 4.816, -5.5], [-2.085, 8.427, -5.5], [4.17, 4.816, -5.5], [0.0, 4.816, -5.5], [-6.256, 10.835, -4.666], [-4.17, 7.223, -4.666], [-2.085, 10.835, -4.666], [-2.085, 3.612, -4.666], [0.0, 7.223, -4.666], [0.0, 0.0, -4.666], [2.085, 3.612, -4.666], [-6.256, 10.835, -2.112], [-4.17, 7.223, -2.112], [-2.085, 10.835, -2.112], [-2.085, 3.612, -2.112], [0.0, 7.223, -2.112], [0.0, 0.0, -2.112], [2.085, 3.612, -2.112], [-8.341, 12.039, -1.277], [-6.256, 8.427, -1.277], [-4.17, 12.039, -1.277], [-4.17, 4.816, -1.277], [-2.085, 8.427, -1.277], [4.17, 4.816, -1.277], [0.0, 4.816, -1.277], [-8.341, 12.039, 1.277], [-6.256, 8.427, 1.277], [-4.17, 12.039, 1.277], [-4.17, 4.816, 1.277], [-2.085, 8.427, 1.277], [4.17, 4.816, 1.277], [0.0, 4.816, 1.277], [-6.256, 10.835, 2.112], [-4.17, 7.223, 2.112], [-2.085, 10.835, 2.112], [-2.085, 3.612, 2.112], [0.0, 7.223, 2.112], [0.0, 0.0, 2.112], [2.085, 3.612, 2.112], [-6.256, 10.835, 4.666], [-4.17, 7.223, 4.666], [-2.085, 10.835, 4.666], [-2.085, 3.612, 4.666], [0.0, 7.223, 4.666], [0.0, 0.0, 4.666], [2.085, 3.612, 4.666], [-8.341, 12.039, 5.5], [-6.256, 8.427, 5.5], [-4.17, 12.039, 5.5], [-4.17, 4.816, 5.5], [-2.085, 8.427, 5.5], [4.17, 4.816, 5.5], [0.0, 4.816, 5.5], [-8.367, 11.923, 8.007], [-4.148, 4.898, 8.012], [-0.041, 4.813, 8.025], [-2.137, 8.613, 8.037], [-4.287, 11.955, 8.058], [-6.324, 8.465, 8.043], [4.27, 4.738, 8.074], [-0.024, 7.266, 8.732], [2.078, 3.57, 8.827], [-2.123, 3.58, 8.886], [-4.149, 7.283, 8.939], [-4.127, 14.348, 9.034], [-2.127, 10.943, 9.021], [-6.355, 10.796, 9.042], [-8.422, 9.653, 10.492], [-2.924, 6.821, 11.072], [0.174, 7.145, 11.246], [1.728, 3.807, 11.217], [-2.671, 4.036, 11.298], [-0.379, 3.793, 12.548], [-4.234, 10.334, 12.603], [2.789, 5.6, 12.613], [-7.789, 9.424, 13.076], [-1.538, 5.864, 13.64], [2.72, 2.253, 13.663], [-4.227, 6.707, 13.686], [-1.08, 8.593, 13.724], [5.687, 3.928, 13.737], [1.585, 7.604, 13.783], [-5.175, 12.086, 13.912], [-3.475, 9.111, 14.743], [0.217, 2.733, 14.771], [3.372, 4.559, 14.815], [-6.482, 7.104, 14.985], [-2.367, 3.711, 15.196], [0.698, 5.478, 15.211], [-2.801, 11.812, 15.255], [-6.147, 9.894, 15.254], [-7.445, 12.205, 16.074], [-4.148, 14.098, 16.096], [-3.689, 5.992, 16.108], [-0.641, 7.753, 16.115], [1.668, 3.827, 16.89], [-1.442, 2.041, 16.902], [-5.063, 8.358, 16.941], [-2.018, 10.126, 16.947], [-4.636, 11.127, 17.238], [2.17, 6.601, 17.254], [-7.719, 9.256, 17.393], [-0.961, 4.797, 17.282], [-2.77, 7.918, 18.367], [3.999, 3.42, 18.293], [-5.917, 6.144, 18.317], [0.873, 1.615, 18.321], [-3.812, 13.292, 18.704], [-3.28, 5.172, 18.698], [-6.91, 11.508, 18.698], [-0.128, 6.988, 18.701], [-2.448, 10.888, 19.567], [-1.9, 2.783, 19.531], [-5.512, 9.12, 19.561], [1.245, 4.596, 19.528], [-1.026, 8.531, 20.428], [5.735, 4.018, 20.406], [-4.17, 6.717, 20.426], [2.616, 2.217, 20.405], [-5.184, 12.097, 20.782], [1.603, 7.572, 20.773], [-8.305, 10.279, 20.769], [-1.525, 5.766, 20.767], [-3.349, 8.922, 21.826], [3.424, 4.415, 21.806], [-6.481, 7.121, 21.827], [0.296, 2.61, 21.8], [-2.861, 11.688, 22.175], [-2.335, 3.563, 22.162], [-5.989, 9.882, 22.173], [0.79, 5.367, 22.161], [-0.589, 7.754, 23.041], [-4.239, 14.078, 23.026], [-3.717, 5.946, 23.039], [-7.373, 12.27, 23.024], [-1.964, 10.136, 23.906], [-1.441, 2.011, 23.881], [-5.088, 8.324, 23.896], [1.684, 3.816, 23.882], [-4.604, 11.093, 24.245], [2.173, 6.581, 24.242], [-7.732, 9.286, 24.246], [-0.952, 4.777, 24.242], [-2.775, 7.933, 25.32], [3.998, 3.421, 25.29], [-5.904, 6.126, 25.319], [0.871, 1.613, 25.289], [-3.793, 13.297, 25.64], [-3.264, 5.171, 25.654], [-6.919, 11.497, 25.635], [-0.139, 6.985, 25.658], [-2.417, 10.912, 26.525], [-1.892, 2.789, 26.494], [-5.551, 9.109, 26.491], [1.23, 4.597, 26.497], [-1.033, 8.535, 27.424], [5.753, 4.0, 27.38], [-4.151, 6.698, 27.414], [2.622, 2.19, 27.379], [-5.197, 12.109, 27.727], [1.59, 7.602, 27.748], [-8.317, 10.304, 27.71], [-1.533, 5.796, 27.743]]}, "structure_relaxed_in_r2scan": {"lattice_angstrom": [[6.256, 3.612, 0.0], [-10.426, 10.835, 0.0], [5.325, -4.699, 43.631]], "species": ["Hf", "Hf", "Hf", "Hf", "Si", "Si", "Si", "Si", "Hf", "Hf", "Hf", "Hf", "Si", "Si", "Si", "Hf", "Hf", "Hf", "Hf", "S", "S", "S", "S", "S", "S", "S", "S", "Cd", "Cd", "Cd", "Cd", "Cd", "Cd", "Cd", "S", "S", "S", "S", "S", "S", "S", "Cd", "Cd", "Cd", "Cd", "Cd", "Cd", "Cd", "S", "S", "S", "S", "S", "S", "S", "Cd", "Cd", "Cd", "Cd", "Cd", "Cd", "Cd", "S", "S", "S", "S", "S", "S", "S", "Cd", "Cd", "Cd", "Cd", "Cd", "Cd", "Cd", "S", "S", "S", "S", "S", "S", "S", "Cd", "Cd", "Cd", "Cd", "Cd", "Cd", "Cd", "S", "S", "S", "S", "S", "S", "S", "Cd", "Cd", "Cd", "Cd", "Cd", "Cd", "Cd", "S", "S", "S", "S", "S", "S", "S", "Cd", "Cd", "Cd", "Cd", "Cd", "S", "S", "S", "Cd", "Hf", "S", "S", "S", "S", "Hf", "Hf", "Hf", "Hf", "Hf", "Hf", "Si", "Si", "Si", "Si", "Hf", "Hf", "Hf", "Hf", "Si", "Si", "Si", "Si", "Hf", "Hf", "Hf", "Hf", "Hf", "Hf", "Hf", "Hf", "Si", "Si", "Si", "Si", "Hf", "Hf", "Hf", "Hf", "Si", "Si", "Si", "Si", "Hf", "Hf", "Hf", "Hf", "Hf", "Hf", "Hf", "Hf", "Si", "Si", "Si", "Si", "Hf", "Hf", "Hf", "Hf", "Si", "Si", "Si", "Si", "Hf", "Hf", "Hf", "Hf", "Hf", "Hf", "Hf", "Hf", "Si", "Si", "Si", "Si", "Hf", "Hf", "Hf", "Hf", "Si", "Si", "Si", "Si", "Hf", "Hf", "Hf", "Hf"], "cartesian_positions_angstrom": [[-1.935, 9.163, -14.895], [1.662, 2.808, -14.898], [4.887, 4.677, -14.889], [-5.046, 7.355, -14.879], [-7.684, 8.296, -14.489], [-0.923, 3.77, -14.482], [-4.55, 10.112, -14.474], [2.205, 5.594, -14.459], [0.908, 7.895, -13.536], [-2.261, 6.096, -13.535], [-5.875, 12.43, -13.498], [-8.964, 10.608, -13.482], [3.169, 3.874, -12.95], [-0.462, 10.186, -12.95], [-3.556, 8.401, -12.921], [-6.188, 9.344, -12.489], [-3.079, 11.169, -12.469], [0.497, 4.727, -12.444], [-2.467, 3.003, -12.426], [-3.705, 5.014, -11.71], [-4.21, 13.29, -11.639], [-0.529, 6.837, -11.644], [-7.326, 11.382, -11.595], [-7.193, 7.481, -11.01], [2.619, 4.779, -11.004], [-0.478, 2.912, -10.932], [-4.106, 9.288, -10.957], [-4.239, 14.443, -9.192], [0.052, 7.244, -9.114], [-6.366, 10.88, -9.078], [-2.003, 3.61, -8.924], [2.056, 3.607, -8.65], [-2.149, 10.831, -8.584], [-4.184, 7.29, -8.828], [-4.144, 4.834, -8.142], [1.975, 1.164, -8.097], [-4.28, 12.048, -8.101], [-2.017, 8.387, -8.058], [4.231, 4.792, -8.013], [-6.269, 8.518, -8.014], [0.011, 4.937, -8.005], [-8.341, 12.039, -5.5], [-6.256, 8.427, -5.5], [-4.17, 12.039, -5.5], [-4.17, 4.816, -5.5], [-2.085, 8.427, -5.5], [4.17, 4.816, -5.5], [0.0, 4.816, -5.5], [-6.256, 10.835, -4.666], [-4.17, 7.223, -4.666], [-2.085, 10.835, -4.666], [-2.085, 3.612, -4.666], [0.0, 7.223, -4.666], [0.0, 0.0, -4.666], [2.085, 3.612, -4.666], [-6.256, 10.835, -2.112], [-4.17, 7.223, -2.112], [-2.085, 10.835, -2.112], [-2.085, 3.612, -2.112], [0.0, 7.223, -2.112], [0.0, 0.0, -2.112], [2.085, 3.612, -2.112], [-8.341, 12.039, -1.277], [-6.256, 8.427, -1.277], [-4.17, 12.039, -1.277], [-4.17, 4.816, -1.277], [-2.085, 8.427, -1.277], [4.17, 4.816, -1.277], [0.0, 4.816, -1.277], [-8.341, 12.039, 1.277], [-6.256, 8.427, 1.277], [-4.17, 12.039, 1.277], [-4.17, 4.816, 1.277], [-2.085, 8.427, 1.277], [4.17, 4.816, 1.277], [0.0, 4.816, 1.277], [-6.256, 10.835, 2.112], [-4.17, 7.223, 2.112], [-2.085, 10.835, 2.112], [-2.085, 3.612, 2.112], [0.0, 7.223, 2.112], [0.0, 0.0, 2.112], [2.085, 3.612, 2.112], [-6.256, 10.835, 4.666], [-4.17, 7.223, 4.666], [-2.085, 10.835, 4.666], [-2.085, 3.612, 4.666], [0.0, 7.223, 4.666], [0.0, 0.0, 4.666], [2.085, 3.612, 4.666], [-8.341, 12.039, 5.5], [-6.256, 8.427, 5.5], [-4.17, 12.039, 5.5], [-4.17, 4.816, 5.5], [-2.085, 8.427, 5.5], [4.17, 4.816, 5.5], [0.0, 4.816, 5.5], [-8.363, 11.873, 8.025], [-4.107, 4.907, 8.015], [0.024, 4.825, 8.023], [-2.088, 8.572, 8.064], [-4.291, 11.954, 8.074], [-6.295, 8.483, 8.05], [4.311, 4.708, 8.087], [0.046, 7.27, 8.777], [2.114, 3.536, 8.791], [-2.068, 3.573, 8.794], [-4.134, 7.287, 8.932], [-4.111, 14.323, 9.06], [-2.103, 10.947, 8.995], [-6.344, 10.79, 9.051], [-8.419, 9.477, 10.65], [-3.071, 6.752, 11.152], [-0.113, 6.921, 11.27], [1.767, 3.722, 11.201], [-2.546, 3.997, 11.229], [-0.352, 3.689, 12.48], [-4.197, 10.301, 12.491], [2.756, 5.634, 12.484], [-7.978, 9.817, 13.277], [-1.484, 5.79, 13.682], [2.71, 2.282, 13.644], [-4.242, 6.717, 13.677], [-1.046, 8.597, 13.713], [5.661, 3.93, 13.709], [1.593, 7.511, 13.804], [-5.128, 12.035, 13.854], [-3.464, 9.124, 14.666], [0.211, 2.706, 14.757], [3.36, 4.57, 14.779], [-6.481, 7.096, 14.968], [-2.376, 3.686, 15.217], [0.709, 5.461, 15.258], [-2.794, 11.795, 15.249], [-6.135, 9.88, 15.238], [-7.39, 12.216, 16.055], [-4.177, 14.06, 16.077], [-3.686, 5.978, 16.098], [-0.633, 7.748, 16.115], [1.671, 3.838, 16.885], [-1.455, 2.04, 16.889], [-5.061, 8.367, 16.94], [-2.026, 10.133, 16.955], [-4.636, 11.131, 17.242], [2.165, 6.602, 17.27], [-7.724, 9.268, 17.359], [-0.967, 4.788, 17.279], [-2.773, 7.917, 18.364], [3.989, 3.432, 18.294], [-5.926, 6.161, 18.308], [0.872, 1.614, 18.288], [-3.809, 13.293, 18.698], [-3.28, 5.178, 18.698], [-6.911, 11.505, 18.691], [-0.14, 6.986, 18.697], [-2.455, 10.905, 19.572], [-1.907, 2.787, 19.548], [-5.521, 9.135, 19.564], [1.243, 4.604, 19.547], [-1.042, 8.554, 20.431], [5.728, 4.037, 20.406], [-4.185, 6.74, 20.43], [2.599, 2.23, 20.404], [-5.189, 12.105, 20.782], [1.595, 7.584, 20.778], [-8.308, 10.292, 20.764], [-1.533, 5.779, 20.782], [-3.355, 8.934, 21.846], [3.419, 4.425, 21.832], [-6.486, 7.132, 21.852], [0.291, 2.62, 21.83], [-2.871, 11.706, 22.185], [-2.352, 3.579, 22.181], [-6.002, 9.896, 22.186], [0.778, 5.385, 22.182], [-0.593, 7.77, 23.061], [-4.242, 14.094, 23.046], [-3.729, 5.959, 23.055], [-7.385, 12.285, 23.042], [-1.972, 10.146, 23.934], [-1.442, 2.018, 23.911], [-5.093, 8.334, 23.923], [1.681, 3.819, 23.91], [-4.609, 11.103, 24.27], [2.17, 6.582, 24.279], [-7.741, 9.295, 24.275], [-0.955, 4.782, 24.277], [-2.784, 7.946, 25.364], [3.99, 3.438, 25.342], [-5.917, 6.138, 25.365], [0.859, 1.625, 25.345], [-3.8, 13.301, 25.678], [-3.27, 5.177, 25.688], [-6.924, 11.504, 25.67], [-0.142, 6.986, 25.698], [-2.421, 10.916, 26.557], [-1.892, 2.795, 26.531], [-5.546, 9.105, 26.517], [1.232, 4.599, 26.53], [-1.045, 8.55, 27.453], [5.736, 4.023, 27.418], [-4.16, 6.706, 27.455], [2.607, 2.21, 27.415], [-5.209, 12.12, 27.769], [1.59, 7.602, 27.79], [-8.321, 10.315, 27.752], [-1.536, 5.798, 27.788]]}}], "notes_on_the_results": {"notes": ["in cells 1, 2 and 3 the two interfaces together are rich in the semiconductor's anions, as the search could choose among a face's endings and add atoms; a real contact with fewer to draw on could have another barrier", "at electron barriers under 0.18 eV the Fermi level is inside r²SCAN's own conduction band, whose electrons may hold the barrier up", "a negative interface energy may mean that the two crystals gain by reacting, or may come from where a free chemical potential was put in its range. The barrier is that of the arrangements found, and another search could give a different one", "the search could add or remove atoms at the chemical potentials given, as if from a reservoir, and the interface energy includes what that gained; had the two crystals been their only source, with pure elements left over, the same cells would give 0.77 J/m², or less if those elements reacted in turn", "the calculated gap is 0.2 to 0.4 eV narrower than the measured one"]}, "run_times": ["structure search with the learned potential PET-MAD, 3 runs (103 to 207 atoms): 560 to 987 s each on 16 vCPUs (AMD EPYC, Intel Xeon).", "r²SCAN relaxation in our DFT code, 3 runs (103 to 207 atoms): 237 to 1,346 s each on 16 vCPUs (AMD EPYC).", "r²SCAN single point in our DFT code (127 atoms): 1,480 s on 16 vCPUs (AMD EPYC).", "r²SCAN single point in our DFT code (103 atoms): 224 s on 16 vCPUs (Intel Xeon).", "r²SCAN single point in our DFT code (207 atoms): 219 s on 60 vCPUs (Intel Xeon)."]}